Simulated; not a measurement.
{"formula": "Ti2RhGa", "space_group": "P4/mmm", "property": "a calculation that gave no result", "of": {"calculation": "magnetocrystalline anisotropy", "settings": {"functional": "r2SCAN", "self-consistent": false}}, "method": {"name": "magnetocrystalline anisotropy, for the crystal as relaxed in r²SCAN", "program": "dft"}, "notes": ["The remaining notes are on the crystal's structure and ground state.", "r²SCAN can give a metal moments that are too large, or that the real one lacks, and can choose the wrong order."], "caution": "The crystal's structure or ground state is in some doubt; see the notes after the results.", "structure": {"cell": {"a": 4.019, "c": 3.744}, "sites": [["Ti", "2e", 0, 0.5, 0.5], ["Rh", "1a", 0, 0, 0], ["Ga", "1c", 0.5, 0.5, 0]], "relaxed_in": "r²SCAN", "starting_structure": "a calculated one from the Alexandria database"}, "ground_state": {"method": "r²SCAN", "program": "dft", "energy_above_hull_meV_per_atom": 67, "magnetic_order": "ferromagnetic", "kind_of_order_is_decided_in_this_method": false}, "notes_on_the_results": {"notes": ["The anisotropy is not settled, since the spins' response to spin–orbit coupling could not be solved.", "The remaining notes are on the crystal's structure and ground state.", "The magnetic order is undecided, since the lowest states are too close to rank with confidence."]}, "run_times": {"this_calculation": ["r²SCAN single point with force-theorem magnetic anisotropy, stopped by an error (4 atoms, 686 k-points, spin-polarised): 13 s on 16 vCPUs (AMD EPYC)."]}}